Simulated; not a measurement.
{"formula": "FeTi2S4", "space_group": "C2/m", "property": "phonon-limited electrical resistivity", "method": {"name": "An attempt at harmonic phonons and their coupling to the electrons by linear response in r²SCAN, without spin–orbit coupling, and then at the Boltzmann equation, whose result our own script scales to the converged plasma energy", "program": "dft", "known_error": "In our tests it gave 0.35 to 1.6 times the measured resistivities of 37 compounds, and typically 0.85 times."}, "notes": ["The DFT code relaxed the crystal again in r²SCAN, where its volume is 8.8% smaller, its cell's proportions change by 2% and its atoms move by up to 0.14 Å. Linear response gave its harmonic phonons and their coupling to the electrons, on a mesh that stands for a supercell 11 Å wide. The electrons' smearing of 0.4 eV, with which the phonons were calculated, can hide a weak charge-density wave. For the sums over the Fermi surface, the phonons and their coupling were interpolated onto a much denser mesh.", "Spin fluctuations are left out, and if they are strong here they would add to the resistivity.", "The remaining notes are on the crystal's structure and ground state.", "Without a U, r²SCAN can turn an insulating sulfide or selenide with moments into a metal, as r²SCAN did GaV₄S₈ in our tests, though most such metals had no gap in HSE06 either.", "r²SCAN can give a metal moments that are too large, or that the real one lacks, and can choose the wrong order.", "r²SCAN puts the magnetic metals Cr, Fe and Co too low in energy beside many of their compounds, so this crystal's energy above the hull may be too high."], "caution": "Some of these results are doubtful; see the notes after them.", "structure": {"cell": {"a": 12.979, "b": 3.441, "c": 5.982, "beta": 117.46}, "sites": [["Fe", "2a", 0, 0, 0], ["Ti", "4i", 0.2554, 0, 0.2391], ["S", "4i", 0.1208, 0, 0.7928], ["S", "4i", 0.3706, 0, 0.7071]], "relaxed_in": "r²SCAN", "starting_structure": "a calculated one from the Materials Project"}, "values": {"resistivity_300K_microohm_cm": null}, "ground_state": {"method": "r²SCAN", "program": "dft", "energy_above_hull_meV_per_atom": 2, "magnetic_order": "ferrimagnetic"}, "notes_on_the_results": {"notes": ["No value is given. The ground state has moments, which a run in PBEsol didn't keep, and this calculation is of the crystal without them.", "The run's numbers follow all the same. They may be far off.", "By the Boltzmann equation, phonons give a perfect crystal 84.4 μΩ cm at 300 K, as the inverse of its mean conductivity. Its principal values are 65.5 along b, 79.9 at 52° to c and 129 at 24° to a.", "Carriers, in r²SCAN: a plasma energy of 2.46 eV, 0.64 states per eV per atom at the Fermi level, and a root mean square speed of 0.24 × 10⁶ m/s. The plasma energy is a root mean square over directions. Its principal values are 2.03 at 19° to a, 2.45 at 48° to c and 2.84 along b. The density of states is averaged over much less than 0.1 eV, and a mean over that range differs from it.", "Scattering: λ = 0.50, and λ_tr = 0.52 with each collision counted by how much it turns the current. Half of λ_tr comes from phonons under 23.8 meV. The lifetime, by Drude's formula, is 9.55 fs.", "In μΩ cm, the resistivity is 1207 λ_tr over the square of the plasma energy in eV, times 0.91 for how fully 300 K excites the phonons, and times 0.90 for the rest: the current favours the states that scatter least, and the bands change within kT of the Fermi level. With only the temperature and the phonons' excitation changed, as in Ziman's formula, it rises by 0.397% per K at 300 K, and falls to 8.60 μΩ cm at 77 K, where that formula errs high. Half of the resistivity at 77 K comes from phonons under 19.1 meV.", "The mean free path, weighted by the current, is 2.95 nm. That is so short that a real crystal's resistivity would begin to saturate, below this value. A square wire 8 nm wide along b, the best of three directions at right angles, would have 84.4 μΩ cm, if its walls scatter every electron diffusely. Wires in other directions may differ: in our two tests on cubic metals, they gave up to 7% more in NiAl, and about twice as much in ReO₃.", "By Drude's formula, the resistivity is scaled from the plasma energy on the Fermi surface's mesh to the converged one. The mean free path isn't scaled, and its change with the mesh isn't given. With an eighth of the points on the mesh for the Fermi surface, the resistivity comes out within 1%, and the wire's differs by 1%. The full mesh's density of states is within 3% of the converged one. The phonons' own mesh wasn't refined. At q = (0, 0, 0.5), q = (0.5, 0.5, 0) and q = (1, 0, −0.5) in the reciprocal axes of the cell that is given, where a distortion would double the primitive cell, the phonons are merely interpolated, so an instability there could be missed."]}, "run_times": {"this_property": ["r²SCAN single point (7 atoms, 80 k-points): 6 s on 4 vCPUs (AMD EPYC).", "r²SCAN single point (7 atoms, 972 k-points): 8 s on 16 vCPUs (AMD EPYC).", "r²SCAN relaxation (7 atoms, 384 k-points, 7 steps): 12 s on 16 vCPUs (AMD EPYC).", "r²SCAN DFPT electron–phonon coupling with its ground state, Boltzmann resistivity and Eliashberg equations (7 atoms, 324 k-points, 12-point q-mesh, 6,144-point fine k- and q-mesh): 65 min on 60 vCPUs (Intel Xeon).", "Together these used 65 vCPU-hours."]}}